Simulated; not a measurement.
{"formula": "FeCu2Al3", "space_group": "P4/mmm", "property": "plasma frequency and Fermi velocity", "method": {"name": "r²SCAN", "program": "The DFT code and BoltzTraP2 26.3.1", "known_error": "In our tests on 28 metals, its plasma frequencies missed the measured ones by 13% in the median and were mostly too high, most of all in the magnets Fe and FeSn, at 1.7 and 2.6 times the measured."}, "notes": ["BoltzTraP2 interpolated the bands from 335 irreducible k-points. The sums over the Fermi surface are at 300 K, without spin–orbit coupling. The plasma frequency is Drude's, unscreened. All electrons are taken to have one mean free path λ, which isn't calculated. Correlations that make electrons heavier are left out.", "These are the figures of the magnetic order that is given, and can change much with that order.", "The remaining notes are on the crystal's structure and ground state.", "r²SCAN puts the magnetic metals Cr, Fe and Co too low in energy beside many of their compounds, so one that has been made can seem unstable, most of all where that element is among its competing phases."], "caution": "The crystal's structure or ground state is in some doubt; see the notes after the results.", "structure": {"cell": {"a": 2.916, "c": 8.788}, "sites": [["Fe", "1a", 0, 0, 0], ["Cu", "2g", 0, 0, 0.3265], ["Al", "1d", 0.5, 0.5, 0.5], ["Al", "2h", 0.5, 0.5, 0.151]], "relaxed_in": "r²SCAN", "starting_structure": "a guess, made by putting other elements into another crystal's structure, and relaxing or resizing it with learned potentials"}, "values": {"plasma_frequency_eV": 4.92, "rms_fermi_velocity_1e5_m_per_s": 8.22, "resistivity_times_mean_free_path_1e-16_ohm_m2": 17.6, "lowest_plasma_frequency_eV": 2.89, "highest_plasma_frequency_eV": 5.67, "resistivity_times_mean_free_path_along_best_axis_1e-16_ohm_m2": 13.5, "resistivity_times_mean_free_path_along_worst_axis_1e-16_ohm_m2": 44.4}, "ground_state": {"method": "r²SCAN", "program": "dft", "energy_above_hull_meV_per_atom": 5, "magnetic_order": "antiferromagnetic"}, "notes_on_the_results": {"notes": ["The plasma frequency is 5.67 eV in the ab plane and 2.89 along c, with a root mean square of 4.92. On their own k-mesh, these sums have 0.17 states per eV and atom at the Fermi level.", "The resistivity times λ is 13.5 × 10⁻¹⁶ Ω m² in the ab plane and 44.4 along c, with a harmonic mean of 17.6.", "The remaining notes are on the crystal's structure and ground state.", "DFT often gives a metal weak moments that the real one lacks, so this one's may not be real."]}, "run_times": {"this_property": ["r²SCAN single point with band energies, 5 runs (12 atoms, 576 k-points, spin-polarised): from 13 s (bands at 60 k-points) to 30 s (bands at 320 k-points) on 16 vCPUs (AMD EPYC), summing to 1.8 min.", "BoltzTraP2, band interpolation and Boltzmann transport, 3 runs (12 atoms, 14 bands): from 11 s (335 irreducible k-points) to 17 s (157 irreducible k-points) on 4 vCPUs (AMD EPYC), summing to 40 s.", "Together these used 31 vCPU-minutes."]}}